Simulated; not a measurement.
{"material": "amorphous Sb₁₀Te₇₅Se₁₅", "nominal_atomic_percent": {"Sb": 10.0, "Se": 15.0, "Te": 75.0}, "how_its_cells_were_made": "A learned potential (a NEP) cooled 6 melts of about 100 atoms (starting temperature 1200 K) at 0.7 to 2.1 K/ps, under 0.3 GPa, and another, PET-MAD, annealed them. VASP, in r²SCAN+rVV10 without spin, then relaxed each glass's atoms and volume at 0 K. The melts were cooled under a load, which was chosen to bring six trial glasses near their measured densities. So fast a quench leaves more disorder than a real glass has, and the composition may really crystallise or unmix.", "cell": "Number 3 of 6. One cell's values scatter about the glass's.", "atoms_in_the_cell": {"Sb": 10, "Se": 15, "Te": 75}, "structure": {"method": "A learned potential's quench, last relaxed in r²SCAN+rVV10 by our DFT code.", "cubic_cell_side_angstrom": 15.165, "positions_angstrom": {"Sb": [[8.79, 7.34, 11.99], [4.45, 3.34, 8.77], [11.99, 9.0, 11.08], [4.93, 5.13, 0.81], [6.18, 10.07, 9.44], [10.61, 3.77, 14.5], [3.17, 4.01, 12.18], [12.89, 3.24, 7.56], [0.07, 4.84, 9.88], [7.09, 3.12, 13.54]], "Se": [[12.57, 4.33, 9.95], [5.68, 5.35, 13.46], [3.76, 9.89, 8.58], [2.92, 5.59, 10.12], [15.16, 4.37, 7.17], [14.95, 5.4, 12.68], [2.09, 14.53, 12.2], [2.33, 4.8, 0.6], [5.01, 2.38, 11.27], [9.31, 3.99, 12.29], [9.38, 9.72, 11.01], [11.54, 6.86, 12.32], [6.18, 1.77, 7.4], [10.97, 1.15, 13.64], [8.29, 3.52, 0.7]], "Te": [[13.59, 5.44, 3.4], [4.76, 1.57, 15.13], [12.25, 12.61, 6.26], [5.81, 13.19, 8.44], [10.31, 2.92, 4.12], [3.37, 13.34, 3.8], [6.7, 10.41, 2.84], [1.02, 1.93, 4.64], [3.87, 8.14, 4.67], [3.74, 7.33, 7.31], [8.17, 12.34, 12.88], [1.98, 2.37, 14.96], [2.32, 11.28, 2.21], [10.09, 13.6, 4.73], [15.04, 9.09, 0.68], [14.18, 13.8, 11.96], [8.26, 8.42, 14.57], [14.96, 7.56, 8.91], [6.61, 14.55, 12.49], [9.8, 12.88, 0.03], [4.65, 15.05, 6.63], [3.53, 4.6, 6.07], [10.03, 10.63, 7.44], [6.56, 11.46, 5.41], [5.09, 12.73, 14.65], [12.04, 8.75, 7.96], [2.36, 12.81, 15.03], [2.49, 13.1, 10.21], [11.6, 13.11, 11.11], [6.77, 1.54, 3.78], [14.35, 13.3, 2.8], [12.97, 10.37, 2.25], [1.0, 6.09, 3.99], [10.65, 7.14, 0.18], [14.49, 11.21, 13.94], [6.2, 4.61, 5.4], [9.53, 6.15, 2.56], [14.06, 2.94, 0.34], [13.34, 3.42, 12.74], [9.96, 8.31, 4.28], [7.56, 9.13, 6.99], [5.93, 7.62, 10.79], [14.06, 14.8, 5.78], [2.79, 9.9, 12.33], [8.41, 14.0, 8.65], [11.37, 0.4, 9.67], [0.63, 8.9, 5.27], [2.36, 1.34, 8.58], [3.3, 11.71, 6.11], [8.4, 0.79, 10.65], [13.11, 8.88, 4.59], [13.91, 5.79, 0.56], [12.99, 0.03, 14.76], [9.67, 0.97, 6.03], [9.92, 5.09, 6.29], [4.06, 7.85, 0.89], [9.28, 6.95, 8.54], [2.16, 7.71, 14.01], [11.82, 10.71, 13.36], [7.26, 14.17, 2.78], [13.35, 2.58, 4.31], [4.27, 1.83, 2.72], [15.01, 12.42, 9.58], [6.23, 6.9, 3.78], [0.51, 11.7, 6.32], [5.37, 10.41, 12.95], [13.95, 0.65, 8.45], [9.48, 10.41, 2.54], [0.89, 0.41, 2.34], [8.82, 0.2, 0.73], [1.12, 2.1, 10.91], [9.15, 3.24, 8.25], [7.15, 5.24, 9.36], [14.99, 8.95, 11.22], [11.82, 14.4, 2.21]]}}, "density": {"method": "The volume that VASP's r²SCAN+rVV10 gave after the learned potential's quench.", "known_error": "It was about 4% under the measured density in 32 chalcogenide glasses and films.", "g_per_cm3": 5.7}, "thermal_conductivity": {"method": "Calculated by the harmonic theory of Allen and Feldman, in r²SCAN+rVV10 without spin, by our plane-wave PAW DFT code. That relaxed the cell's atoms again at its volume, to 0.003 eV/Å, and found its force constants by perturbation theory, at 300 eV and Γ. They were interpolated to 4×4×4 wavevectors. The long-ranged forces of the Born charges are left out in this cell, where the filled and empty levels at that k-point, which may be a defect's, lie within 0.5 eV, and the levels there are smeared by 0.05 eV. A mode's diffusivity sums its couplings to the others by the heat flux, and we gave that sum's delta function a Gaussian's standard deviation of 0.26 meV, which is four spacings of the lower half of the modes. The modes have Bose–Einstein statistics, and the structure is frozen at every temperature. Anharmonicity, the long free paths of sound waves, any electrons' heat and a film's interfaces are left out.", "known_error": "It usually reads low, and it failed its check on changes. For about 35 chalcogenide glasses and films at room temperature, it gave a median of about 0.75 of the measured value, and 0.6 to 1.15 for eight in ten. Most bulk selenides read about 0.7, as did Ge₂Sb₂Te₅, the best-measured film, while one laboratory's films and two Te-rich glasses mostly read high. It followed the changes among bulk Ge–Ga–Se glasses, but among like tellurides it did worse than assuming none. Other temperatures are unchecked, and many such glasses soften or crystallise below 600 K.", "cautions": ["Some of these results are doubtful; see the notes after them."], "at_300_k_w_per_m_k": 0.158, "along_x_y_and_z_at_300_k_w_per_m_k": [0.156, 0.175, 0.143], "by_temperature_w_per_m_k": {"100 K": 0.15, "150 K": 0.155, "200 K": 0.157, "250 K": 0.158, "300 K": 0.158, "400 K": 0.159, "500 K": 0.159, "600 K": 0.159}, "notes_on_the_results": {"cautions": ["In this cell, some interpolated modes away from Γ are imaginary, and are left out.", "In this cell, halving or doubling the Gaussian changes the value at 300 K by 15%.", "In this cell, halving or doubling the Gaussian changes the value at 100 K by 16%."]}}, "notes_on_the_results": {"remarks": ["1 of the 6 melts showed Bragg peaks at first, and ended amorphous only when cooled again, faster."]}, "run_times": ["r²SCAN+rVV10 relaxation, perturbation theory and Allen–Feldman sums in our DFT code (100 atoms): 3,100 s on 16 vCPUs (AMD EPYC)."]}